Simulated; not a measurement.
{"series": "Guests put into the same voids of amorphous Ni₅₀Ta₅₀, in which only the guest changes", "guest": "Ni", "host": "amorphous Ni₅₀Ta₅₀", "what": "One extra Ni atom, put in turn into each cell's roomiest void and the roomiest that lies 4.5 Å or more from that, and the lowest way that was found out of the place in which it comes to rest. That can be the site of a host atom, which it has pushed away. These are single hops, often uphill or with neighbours moving too, and not a path across the film.", "method": "Plane-wave PAW DFT in our DFT code, in neutral cells at the host's own lattice, with a Gaussian smearing of 0.1 eV and no vibrational terms. r²SCAN relaxed the atoms to about 0.025 eV/Å, and ran climbing-image elastic bands to 0.06, at the one k-point (¼, ¼, ¼) and without the program's default test that a top has only one unstable direction. Its energies are single points with a search for lower electronic states, on a shifted 2×2×2 mesh, with a smooth cutoff centred on 510 eV, and are extrapolated to no smearing. PBEsol and RPBE have the same structures, scaled to the host's volume in that functional, with no relaxation or search of their own, so a very low barrier can come out negative. They start from r²SCAN's state, or for a foreign guest from V to Ni afresh, with a moment on it.", "search": "The learned potential PET-MAD-S 1.6 let the guest fall, up to six times, to any lower state that it found within 2 Å or behind a barrier under 0.3 eV. It then pulled it in up to 16 directions until it rested in a well 2 Å or more away, and relaxed up to six of those paths. r²SCAN ran up to four of the lowest. From r²SCAN's start, another learned potential then made bands to up to 32 points around the guest, and r²SCAN ran up to three of the lowest. Where r²SCAN met a lower start, both searches proposed again from there, for up to six rounds in all. r²SCAN's lowest band from the last start that moves the guest 1.8 Å or more is given, with any that ends in a well preferred.", "definitions": "The solution energy is the cell's with the guest, less the host's and that of an atom of the guest's element. Where the host relaxed to a lower state once the guest was taken out, that state is the reference (host_settled_by_eV). The barrier is the path's top over its start, and the top over the element is the sum of those two. Any settling of the glass along the path counts in its top and end. An element's reference is its crystal, relaxed in each functional: face-centred cubic Ni (μB an atom: 0.7 in r²SCAN, 0.6 in PBEsol, 0.7 in RPBE). A rate is (kT/h) exp(−barrier/kT), with that prefactor assumed, for a guest that is already at the start. It ignores the hop back, and so is no rate of diffusion. Neighbours lie within 0.45 Å of the sum of the two covalent radii. Charges and volumes are Bader's, and are null where the program warned of unstable basins at or beside the guest, and for Be, whose charges proved erratic. Moments are Hirshfeld's, and in a host that is otherwise no magnet a small one on the cell alone may be an artefact. atoms_near lists those within 3.6 Å of the guest, by their x, y and z from it in Å. band is at the one k-point, and gives each image's distance of the guest from its start in Å, and its energy in eV. Of the other bands, an unfinished one was usually stopped as too high, so its top is no saddle, and one to no well ends under 0.05 eV below its top. band's_warnings are the program's own codes. estimated_change_at_a_relaxed_volume_eV comes from the pressures and the bulk modulus, and isn't included in any value.", "lab_check": "This missed its check. In 16 scored cases in glasses of metals alone, the main method's mean barrier was on average 48% from the measured activation energy of diffusion (Hahn et al., 1987; Dörner and Mehrer, 1991; Sharma et al., 1994; Faupel et al., 2003; Rigoni et al., 2024), and too low in all, where our mark was 20%. So these single hops' barriers and rates shouldn't be taken for those of long-range diffusion. Changes between guests in one glass were off by a mean of 0.18 eV, or 65% of their measured size, and 8 of the 8 over 0.3 eV had the right sign. Ag's mean barrier in CuZr was 32% over a doubtful measurement that we had set aside beforehand. No solution energy was checked.", "known_errors": "Sites differ, so in nitrides and carbides a case's mean solution energy has a standard error of about 0.24 eV (34% of its typical size), and its mean barrier one of 0.23 eV (18%). In other hosts those are 0.16 eV (26%) and 0.18 eV (16%). A missed path leaves a barrier too high, and a missed site leaves a solution energy too high and usually its barrier too low. A settling of the glass that no run exposed counts as binding, and leaves a solution energy too low. The later rounds of the search lowered the first round's top by over 0.1 eV in 161 of 791 voids. In 5% of hops the motion across the top is chiefly the host's, so the barrier of the guest's own step may differ. In 15 cases, a search twice as hard from another seed moved 90 solution energies by a mean of 0.24 eV (31% of their mean size): 22 down and 14 up by over 0.1 eV, and at worst by 2.0. It moved 88 barriers by a mean of 0.29 eV (22% of their mean size): 22 down and 24 up by over 0.1 eV, and at worst by 2.5. It moved those 15 cases' mean barriers by a mean of 0.16 eV (12% of their mean size). Going from the one k-point to the mesh moved 1309 barriers of voids and vacancies by a mean of 0.05 eV (5% of their mean size), and a 3×3×3 mesh then moved 16 voids' barriers by a mean of 0.02 eV (1% of their mean size). VASP's r²SCAN, on the same structures, differed from 23 barriers by a mean of 0.005 eV (0.5% of their mean size). The test of a top's order left 13 voids' barriers unchanged, 12 of them in metallic glasses. Three more, in trial cells of nitrides, gave no comparison, as the repeat found a lower start. No larger cell was tried.", "the_host": {"cells": "3 periodic cells with no surface, chosen from four or five for a low energy and no strong Bragg peak, though so small a cell can be partly ordered or demixed. Learned potentials quenched them from the melt (NEP89, under 1 GPa, at about 2 and 8 K/ps). The learned PET-MAD-S 1.6 annealed each briefly and kept whichever of 450 or more local disturbances, swaps of unlike atoms among them, lowered it, and r²SCAN relaxed it to about zero stress. Such a glass can still settle further, and a deposited film can be more porous, less pure or crystalline.", "atoms_in_a_cell": {"Ni": 50, "Ta": 50}, "in_r²SCAN_without_spin": {"density_g_cm3": 13.91, "one_cell's_rough_bulk_modulus_GPa": 230, "states_at_the_Fermi_level_per_eV_and_atom": 0.83, "mean_Bader_charges_e": {"Ni": -0.81, "Ta": 0.81}}}, "over_the_voids": {"solution_energy_eV": {"count": 6, "mean": {"r²SCAN": -0.03, "PBEsol": -0.12, "RPBE": -0.09}, "r²SCAN's_range": [-0.39, 0.48], "r²SCAN's_standard_error": 0.12, "methods'_agreement_beyond_0.05_eV": {"on_each_member's_sign": {"agree": 5, "disagree": 0, "too_close_to_tell": 1}, "on_each_pair's_order": {"agree": 12, "disagree": 0, "too_close_to_tell": 3}}}, "barrier_eV": {"count": 6, "mean": {"r²SCAN": 1.37, "PBEsol": 1.36, "RPBE": 1.3}, "r²SCAN's_range": [0.88], "r²SCAN's_standard_error": 0.18, "methods'_agreement_beyond_0.05_eV": {"on_each_member's_sign": {"agree": 6, "disagree": 0}, "on_each_pair's_order": {"agree": 14, "disagree": 0, "too_close_to_tell": 1}}}, "top_over_the_element_eV": {"count": 6, "mean": {"r²SCAN": 1.34, "PBEsol": 1.25, "RPBE": 1.21}, "r²SCAN's_range": [0.94, 1.84], "r²SCAN's_standard_error": 0.16, "methods'_agreement_beyond_0.05_eV": {"on_each_member's_sign": {"agree": 6, "disagree": 0}, "on_each_pair's_order": {"agree": 12, "disagree": 0, "too_close_to_tell": 3}}}}, "voids": [{"cell": 1, "took_the_site_of_a_host_atom": "Ni", "solution_energy_eV": {"r²SCAN": 0.1, "PBEsol": -0.01, "RPBE": 0.09}, "barrier_eV": {"r²SCAN": 0.88, "PBEsol": 0.91, "RPBE": 0.83}, "top_over_the_element_eV": {"r²SCAN": 0.98, "PBEsol": 0.9, "RPBE": 0.92}, "end_over_start_eV": {"r²SCAN": 0.25, "PBEsol": 0.21, "RPBE": 0.22}, "log10_of_the_hop's_rate_per_s": {"100 °C": {"r²SCAN": 1.0, "PBEsol": 0.6, "RPBE": 1.7, "spread": 1.1}, "400 °C": {"r²SCAN": 6.5, "PBEsol": 6.3, "RPBE": 6.9, "spread": 0.6}}, "in_r²SCAN": {"start's_distance_from_the_void_Å": 1.2, "at_the_start": {"neighbours": {"Ni": {"count": 4, "shortest_Å": 2.34, "mean_Å": 2.47}, "Ta": {"count": 7, "shortest_Å": 2.47, "mean_Å": 2.76}}, "charge_e": -0.76, "volume_Å³": 13.1, "moment_μB": 0.0, "atoms_near": "Ni 0.96 -1.10 -1.83; Ni -2.25 0.36 0.65; Ni 0.95 1.41 -1.67; Ta 1.67 1.59 0.89; Ta -0.32 -0.69 2.38; Ta -1.51 -0.12 -2.09; Ta 1.22 -2.26 0.96; Ta -1.14 -2.46 -0.51; Ni 2.72 -0.04 -0.68; Ta -0.99 2.30 1.56; Ni 2.77 -0.41 1.71; Ta -1.39 2.60 -1.46"}, "host_atoms_displaced_over_1_Å_at_the_start": {"Ni": 2}, "rise_in_the_cell's_pressure_on_insertion_GPa": 1.45, "estimated_change_at_a_relaxed_volume_eV": {"solution_energy": -0.04, "barrier": -0.03}, "at_the_top": {"neighbours": {"Ni": {"count": 3, "shortest_Å": 2.26, "mean_Å": 2.45}, "Ta": {"count": 6, "shortest_Å": 2.41, "mean_Å": 2.7}}, "volume_Å³": 13.4, "moment_μB": 0.0}, "moving_most_across_the_top": "the guest", "at_the_end": {"neighbours": {"Ni": {"count": 5, "shortest_Å": 2.37, "mean_Å": 2.47}, "Ta": {"count": 5, "shortest_Å": 2.41, "mean_Å": 2.59}}, "charge_e": -0.73, "volume_Å³": 12.6, "moment_μB": 0.0}, "jump_Å": 2.43, "neighbours_left_behind": 5, "other_atoms_that_moved_over_1_Å": ["Ni 1.7", "Ta 1.4"], "band": [[0.0, 0.0], [0.3, 0.18], [1.1], [1.6, 0.63], [1.9, 0.54], [2.2, 0.31], [2.4, 0.12]], "other_bands'_tops_eV": ["0.74", "0.74", "1.46 (to no well)", "1.46 (unfinished)"], "moved_with_spin": false, "rise_in_the_cell's_pressure_from_start_to_top_GPa": 0.5}}, {"cell": 1, "solution_energy_eV": {"r²SCAN": -0.39, "PBEsol": -0.45, "RPBE": -0.39}, "barrier_eV": {"PBEsol": 2.05, "RPBE": 1.89}, "top_over_the_element_eV": {"PBEsol": 1.59, "RPBE": 1.5}, "end_over_start_eV": {"PBEsol": 1.63, "RPBE": 1.55}, "log10_of_the_hop's_rate_per_s": {"100 °C": {"r²SCAN": -15.0, "PBEsol": -14.7, "RPBE": -12.7, "spread": 2.3}, "400 °C": {"r²SCAN": -2.3, "PBEsol": -2.2, "RPBE": -1.0, "spread": 1.3}}, "in_r²SCAN": {"start's_distance_from_the_void_Å": 0.5, "at_the_start": {"neighbours": {"Ni": {"count": 4, "shortest_Å": 2.31, "mean_Å": 2.49}, "Ta": {"count": 6, "shortest_Å": 2.36, "mean_Å": 2.59}}, "charge_e": -0.85, "volume_Å³": 12.6, "moment_μB": 0.0, "atoms_near": "Ni -2.25 -0.23 0.48; Ta 0.53 2.17 0.76; Ni -0.91 -0.64 -2.13; Ta 1.43 -1.56 -1.14; Ta -0.28 -1.84 1.62; Ni 1.51 -0.09 1.96; Ta -1.62 1.56 -1.32; Ta 1.43 1.06 -2.10; Ni -0.91 -2.52 -0.74; Ni 2.89 0.52 0.06; Ta -1.28 0.66 2.60; Ni -2.52 2.26 1.04"}, "host_atoms_displaced_over_1_Å_at_the_start": {}, "rise_in_the_cell's_pressure_on_insertion_GPa": 1.51, "estimated_change_at_a_relaxed_volume_eV": {"solution_energy": -0.04, "barrier": -0.02}, "at_the_top": {"neighbours": {"Ni": {"count": 4, "shortest_Å": 2.29, "mean_Å": 2.5}, "Ta": {"count": 7, "shortest_Å": 2.34, "mean_Å": 2.86}}, "charge_e": -0.67, "volume_Å³": 13.3, "moment_μB": 0.0, "atoms_near": "Ni 0.15 -0.13 2.28; Ni 2.07 0.50 -0.85; Ta -0.78 2.20 -0.15; Ta -1.31 -1.85 0.83; Ta 0.25 -1.56 -1.95; Ni 1.38 1.93 1.17; Ni -2.72 -0.14 -0.50; Ta 0.26 1.05 -2.71; Ta -2.54 0.67 1.85; Ta 2.25 -2.31 0.24; Ta 2.95 0.09 1.60; Ni 0.68 -2.67 2.12; Ni -0.64 1.89 2.93; Ni -2.01 -0.66 -2.89"}, "moving_most_across_the_top": "the guest", "at_the_end": {"neighbours": {"Ni": {"count": 4, "shortest_Å": 2.25, "mean_Å": 2.48}, "Ta": {"count": 6, "shortest_Å": 2.4, "mean_Å": 2.68}}, "charge_e": -0.85, "volume_Å³": 13.2, "moment_μB": 0.0}, "jump_Å": 2.23, "neighbours_left_behind": 6, "other_atoms_that_moved_over_1_Å": ["Ni 1.3"], "band": [[0.0, 0.0], [0.1, 0.23], [0.1, 0.65], [0.8, 1.75], [1.4, 2.06], [1.9, 1.97], [2.2, 1.81]], "other_bands'_tops_eV": ["2.09", "2.26 (unfinished)", "2.37 (unfinished)", "2.56 (unfinished)"], "proposed_paths_that_gave_no_band": 1, "moved_with_spin": false, "rise_in_the_cell's_pressure_from_start_to_top_GPa": 0.32}}, {"cell": 2, "solution_energy_eV": {"r²SCAN": -0.13, "PBEsol": -0.17, "RPBE": -0.16}, "barrier_eV": {"r²SCAN": 1.07, "PBEsol": 0.99, "RPBE": 1.03}, "top_over_the_element_eV": {"r²SCAN": 0.94, "PBEsol": 0.83, "RPBE": 0.87}, "end_over_start_eV": {"r²SCAN": 0.91, "PBEsol": 0.76, "RPBE": 0.78}, "log10_of_the_hop's_rate_per_s": {"100 °C": {"r²SCAN": -1.5, "PBEsol": -0.5, "RPBE": -1.0, "spread": 1.0}, "400 °C": {"r²SCAN": 5.2, "PBEsol": 5.7, "RPBE": 5.4, "spread": 0.5}}, "in_r²SCAN": {"start's_distance_from_the_void_Å": 1.4, "at_the_start": {"neighbours": {"Ni": {"count": 3, "shortest_Å": 2.42, "mean_Å": 2.45}, "Ta": {"count": 7, "shortest_Å": 2.31, "mean_Å": 2.63}}, "charge_e": -1.0, "volume_Å³": 13.1, "moment_μB": 0.0, "cell's_moment_μB": 0.7, "atoms_near": "Ta -1.59 -0.05 1.67; Ta 0.45 -0.96 -2.10; Ni 1.60 1.70 -0.65; Ni -0.94 2.23 0.34; Ta 2.40 -0.52 0.15; Ni -0.41 1.52 -1.91; Ta 1.14 1.31 2.08; Ta -2.52 -0.22 -1.14; Ta -1.28 -2.56 -0.05; Ta 0.72 -1.66 2.29; Ni 1.19 -3.00 0.18"}, "host_atoms_displaced_over_1_Å_at_the_start": {}, "rise_in_the_cell's_pressure_on_insertion_GPa": 1.65, "estimated_change_at_a_relaxed_volume_eV": {"solution_energy": -0.05, "barrier": -0.01}, "at_the_top": {"neighbours": {"Ni": {"count": 6, "shortest_Å": 2.27, "mean_Å": 2.48}, "Ta": {"count": 6, "shortest_Å": 2.51, "mean_Å": 2.86}}, "charge_e": -0.53, "volume_Å³": 12.3, "moment_μB": 0.0, "cell's_moment_μB": 0.7, "atoms_near": "Ni 0.94 -0.78 -1.91; Ni -1.63 -0.16 -1.67; Ni -2.14 0.81 0.56; Ni -0.21 2.19 0.97; Ta 1.08 -2.24 0.35; Ta -0.03 -0.41 2.48; Ni 2.27 -0.23 1.18; Ta 1.77 1.81 -0.41; Ni 0.37 1.23 -2.63; Ta -2.34 -1.65 1.31; Ta -0.91 -2.58 -1.61; Ta -1.43 2.61 -1.29; Ni 1.89 1.95 2.13; Ta 3.25 -0.31 -1.37"}, "moving_most_across_the_top": "Ni, 2.3 Å from the guest", "at_the_end": {"neighbours": {"Ni": {"count": 6, "shortest_Å": 2.33, "mean_Å": 2.48}, "Ta": {"count": 6, "shortest_Å": 2.5, "mean_Å": 2.81}}, "charge_e": -0.52, "volume_Å³": 12.3, "moment_μB": 0.0}, "jump_Å": 2.26, "neighbours_left_behind": 4, "other_atoms_that_moved_over_1_Å": ["Ni 2.3", "Ni 1.1"], "band": [[0.0, 0.0], [0.1, 0.09], [0.5, 0.34], [0.9, 0.68], [1.5, 1.09], [1.7, 1.08], [2.0, 1.07], [2.1, 1.1], [2.2, 1.08], [2.3, 0.94], [2.3, 0.9]], "other_bands'_tops_eV": ["1.90 (unfinished)", "2.00 (unfinished)", "2.08 (unfinished)", "2.18 (unfinished)", "2.21 (unfinished)"], "moved_with_spin": false, "rise_in_the_cell's_pressure_from_start_to_top_GPa": 0.16}}, {"cell": 2, "took_the_site_of_a_host_atom": "Ni", "solution_energy_eV": {"r²SCAN": -0.14, "PBEsol": -0.21, "RPBE": -0.09}, "barrier_eV": {"r²SCAN": 1.2, "PBEsol": 1.11, "RPBE": 1.03}, "top_over_the_element_eV": {"r²SCAN": 1.06, "PBEsol": 0.91, "RPBE": 0.94}, "end_over_start_eV": {"r²SCAN": 0.0, "PBEsol": 0.0, "RPBE": 0.0}, "log10_of_the_hop's_rate_per_s": {"100 °C": {"r²SCAN": -3.3, "PBEsol": -2.2, "RPBE": -1.0, "spread": 2.3}, "400 °C": {"r²SCAN": 4.2, "PBEsol": 4.8, "RPBE": 5.4, "spread": 1.2}}, "in_r²SCAN": {"start's_distance_from_the_void_Å": 1.7, "at_the_start": {"neighbours": {"Ni": {"count": 4, "shortest_Å": 2.35, "mean_Å": 2.54}, "Ta": {"count": 7, "shortest_Å": 2.51, "mean_Å": 2.75}}, "charge_e": -0.77, "volume_Å³": 13.8, "moment_μB": 0.0, "atoms_near": "Ni -1.51 1.29 -1.27; Ni 1.31 -0.39 2.01; Ta 0.66 -2.23 -0.93; Ni -0.40 2.56 0.20; Ta -0.94 0.86 2.31; Ta 2.64 -0.24 -0.11; Ta 0.84 1.04 -2.31; Ni 1.49 1.82 1.45; Ta -0.61 -2.05 1.94; Ta -2.74 -0.73 0.75; Ta -1.56 -1.06 -2.26; Ni 1.86 -2.72 1.33"}, "host_atoms_displaced_over_1_Å_at_the_start": {"Ni": 1, "Ta": 1}, "rise_in_the_cell's_pressure_on_insertion_GPa": 1.5, "estimated_change_at_a_relaxed_volume_eV": {"solution_energy": -0.04, "barrier": -0.02}, "at_the_top": {"neighbours": {"Ni": {"count": 4, "shortest_Å": 2.27, "mean_Å": 2.35}, "Ta": {"count": 5, "shortest_Å": 2.44, "mean_Å": 2.64}}, "charge_e": -0.75, "volume_Å³": 13.3, "moment_μB": 0.0, "atoms_near": "Ni -2.13 0.03 -0.78; Ni 0.30 1.46 1.79; Ni 0.58 -1.04 2.01; Ta 2.14 -1.17 -0.05; Ta 0.04 0.31 -2.44; Ni -1.35 2.07 -0.01; Ta 1.17 2.40 -0.47; Ta -0.22 -2.68 -0.77; Ta -1.75 0.01 2.18; Ni 3.18 1.04 0.22"}, "moving_most_across_the_top": "the guest", "at_the_end": {"neighbours": {"Ni": {"count": 6, "shortest_Å": 2.28, "mean_Å": 2.63}, "Ta": {"count": 6, "shortest_Å": 2.41, "mean_Å": 2.73}}, "charge_e": -0.57, "volume_Å³": 13.0, "moment_μB": 0.0}, "jump_Å": 2.77, "neighbours_left_behind": 6, "other_atoms_that_moved_over_1_Å": ["Ni 2.4", "Ni 2.4", "Ni 2.2"], "band": [[0.0, 0.0], [1.1, 1.13], [1.7, 0.81], [1.8, 0.58], [1.7, 0.47], [1.7, 0.22], [1.7, 0.36], [1.6, 0.48], [2.1, 0.62], [2.8, 0.06], [2.8, 0.0]], "other_bands'_tops_eV": ["1.47 (unfinished)", "1.47 (unfinished)", "1.74 (unfinished)", "1.79 (unfinished)"], "moved_with_spin": false, "rise_in_the_cell's_pressure_from_start_to_top_GPa": 0.37}}, {"cell": 3, "solution_energy_eV": {"r²SCAN": -0.11, "PBEsol": -0.16, "RPBE": -0.16}, "barrier_eV": {"PBEsol": 1.71, "RPBE": 1.61}, "top_over_the_element_eV": {"r²SCAN": 1.57, "PBEsol": 1.55, "RPBE": 1.45}, "end_over_start_eV": {"r²SCAN": 1.53, "PBEsol": 1.57, "RPBE": 1.51}, "log10_of_the_hop's_rate_per_s": {"100 °C": {"r²SCAN": -9.8, "PBEsol": -10.2, "RPBE": -8.8, "spread": 1.4}, "400 °C": {"r²SCAN": 0.6, "PBEsol": 0.4, "RPBE": 1.1, "spread": 0.7}}, "in_r²SCAN": {"start's_distance_from_the_void_Å": 0.5, "at_the_start": {"neighbours": {"Ni": {"count": 5, "shortest_Å": 2.24, "mean_Å": 2.42}, "Ta": {"count": 4, "shortest_Å": 2.41, "mean_Å": 2.51}}, "charge_e": -0.7, "volume_Å³": 12.2, "moment_μB": 0.0}, "host_atoms_displaced_over_1_Å_at_the_start": {}, "rise_in_the_cell's_pressure_on_insertion_GPa": 1.64, "estimated_change_at_a_relaxed_volume_eV": {"solution_energy": -0.05, "barrier": -0.04}, "at_the_top": {"neighbours": {"Ni": {"count": 3, "shortest_Å": 2.14, "mean_Å": 2.27}, "Ta": {"count": 6, "shortest_Å": 2.44, "mean_Å": 2.66}}, "charge_e": -0.89, "volume_Å³": 13.1, "moment_μB": 0.0, "atoms_near": "Ni -1.32 -1.34 1.01; Ni 1.85 -0.35 -1.15; Ta -0.21 0.95 -2.24; Ta 1.38 2.01 0.20; Ni 0.03 -1.83 -1.65; Ta -1.57 1.82 0.69; Ta 0.41 0.27 2.59; Ta 1.26 -2.21 1.23; Ni 2.81 0.06 0.99; Ta -2.52 -1.28 -1.36; Ni -2.10 0.12 2.64; Ni -3.49 0.04 0.73; Ni -0.47 3.31 -1.32"}, "moving_most_across_the_top": "the guest", "at_the_end": {"neighbours": {"Ni": {"count": 4, "shortest_Å": 2.19, "mean_Å": 2.35}, "Ta": {"count": 8, "shortest_Å": 2.47, "mean_Å": 2.88}}, "charge_e": -0.76, "volume_Å³": 12.7, "moment_μB": 0.0}, "jump_Å": 3.07, "neighbours_left_behind": 5, "other_atoms_that_moved_over_1_Å": ["Ni 1.2"], "band": [[0.0, 0.0], [0.4, 0.22], [0.9, 0.68], [1.4, 0.96], [1.8, 1.27], [2.3, 1.66], [2.7, 1.81], [3.0, 1.72], [3.1, 1.69]], "other_bands'_tops_eV": ["1.81", "1.91", "1.87 (to no well)", "2.20 (unfinished)", "2.69 (unfinished)"], "moved_with_spin": false, "rise_in_the_cell's_pressure_from_start_to_top_GPa": 0.55}}, {"cell": 3, "doubts": ["Some of these results are doubtful; see the notes after them."], "solution_energy_eV": {"r²SCAN": 0.48, "PBEsol": 0.29, "RPBE": 0.19}, "barrier_eV": {"r²SCAN": 1.36, "PBEsol": 1.41, "RPBE": 1.39}, "top_over_the_element_eV": {"r²SCAN": 1.84, "PBEsol": 1.7, "RPBE": 1.58}, "end_over_start_eV": {"r²SCAN": 1.03, "PBEsol": 1.08, "RPBE": 1.08}, "log10_of_the_hop's_rate_per_s": {"100 °C": {"r²SCAN": -5.5, "PBEsol": -6.2, "RPBE": -5.9, "spread": 0.7}, "400 °C": {"r²SCAN": 3.0, "PBEsol": 2.6, "RPBE": 2.7, "spread": 0.4}}, "in_r²SCAN": {"start's_distance_from_the_void_Å": 1.1, "at_the_start": {"neighbours": {"Ni": {"count": 6, "shortest_Å": 2.44, "mean_Å": 2.6}, "Ta": {"count": 6, "shortest_Å": 2.47, "mean_Å": 2.66}}, "charge_e": -0.72, "volume_Å³": 12.7, "moment_μB": 0.0, "atoms_near": "Ni -1.85 -0.63 -1.46; Ni 2.16 -0.81 -0.82; Ta 0.64 -2.31 0.59; Ta -1.00 1.92 -1.21; Ta 0.38 1.87 1.62; Ni 1.91 -0.27 1.63; Ni -1.87 -1.54 0.82; Ni -0.36 -0.74 2.60; Ta -2.29 0.91 1.31; Ta 2.10 1.83 -0.61; Ta 0.38 0.06 -2.85; Ni 0.20 -2.18 -1.89"}, "host_atoms_displaced_over_1_Å_at_the_start": {"Ni": 4, "Ta": 4}, "rise_in_the_cell's_pressure_on_insertion_GPa": 2.04, "estimated_change_at_a_relaxed_volume_eV": {"solution_energy": -0.08, "barrier": -0.02}, "at_the_top": {"neighbours": {"Ni": {"count": 6, "shortest_Å": 2.22, "mean_Å": 2.54}, "Ta": {"count": 5, "shortest_Å": 2.31, "mean_Å": 2.67}}, "charge_e": -0.65, "volume_Å³": 12.6, "moment_μB": 0.0, "atoms_near": "Ni 1.90 -0.80 0.81; Ta -1.76 1.48 0.28; Ni -0.67 -2.19 -0.54; Ta -0.55 -0.27 -2.35; Ni 2.09 0.74 -1.24; Ta 1.55 1.88 0.85; Ni 1.53 -1.59 -1.43; Ni -0.06 2.32 -1.40; Ta 0.00 -2.02 1.86; Ni -2.67 -0.76 -0.31; Ni -2.33 -1.10 1.98; Ta -0.41 1.38 2.95"}, "moving_most_across_the_top": "Ta, 4.6 Å from the guest", "at_the_end": {"neighbours": {"Ni": {"count": 5, "shortest_Å": 2.28, "mean_Å": 2.39}, "Ta": {"count": 4, "shortest_Å": 2.35, "mean_Å": 2.45}}, "charge_e": -0.8, "volume_Å³": 12.3, "moment_μB": 0.0}, "jump_Å": 2.66, "neighbours_left_behind": 7, "other_atoms_that_moved_over_1_Å": ["Ta 1.3", "Ni 1.2", "Ni 1.1", "Ta 1.1", "Ta 1.1"], "band": [[0.0, 0.0], [0.0, 0.09], [0.1, 0.3], [0.8, 0.89], [1.6, 1.1], [1.7, 1.08], [1.7, 1.28], [1.8, 1.12], [2.2, 1.17], [2.7, 0.96], [2.7, 0.92]], "other_bands'_tops_eV": ["1.28", "1.28", "1.35", "1.40", "1.59 (unfinished)"], "moved_with_spin": false, "rise_in_the_cell's_pressure_from_start_to_top_GPa": 0.21}, "notes_on_the_results": {"doubts": ["The motion across the top is chiefly that of other atoms, so the barrier of the hopping atom's own step may differ."]}}], "run_times": ["a search for paths on the learned potential PET-MAD-S 1.6 (101 atoms): 2,639 s on 16 vCPUs (AMD EPYC).", "r²SCAN relaxations and elastic bands in our DFT code, for a guest in a void, 12 runs (101 atoms): 58 to 178 s each on one H100.", "searches for saddles and their ends with a learned potential, and not DFT, 6 runs (101 atoms): 115 to 148 s each on one shared H100.", "searches for lower electronic states, and single points in r²SCAN, PBEsol and RPBE, in our DFT code, 7 runs (100 to 101 atoms): 60 to 281 s each on one H100.", "r²SCAN relaxation of an element's crystal in our DFT code (1 atoms): 7 s on 8 vCPUs (AMD EPYC).", "PBEsol relaxation of an element's crystal in our DFT code (1 atoms): 7 s on 8 vCPUs (AMD EPYC).", "RPBE relaxation of an element's crystal in our DFT code (1 atoms): 8 s on 8 vCPUs (AMD EPYC).", "searches for lower electronic states, and single points in r²SCAN, PBEsol and RPBE, in our DFT code, 2 runs (100 atoms): 58 to 72 s each on one H200."]}